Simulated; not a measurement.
{"formula": "CuCrSnS4", "space_group": "Imma", "property": "Bader charges", "method": {"name": "r²SCAN, with Bader's analysis of the density", "program": "our DFT code", "known_error": "In our tests on over 100 crystals, our DFT code's and VASP's mean charges of an element differed by 0.01 e in the median, and by about 0.3 e at most, in perchlorates, where our DFT code's match a calculation with all the electrons."}, "notes": ["A Bader charge is not an oxidation state: in a salt it's usually smaller, and in an alloy it also counts how the atoms share the space.", "Our own script averages the atoms' charges, and gives any maximum of the density on a bond between two like atoms of a non-metal or metalloid to those atoms.", "The values leave out spin–orbit coupling.", "The remaining notes are on the crystal's structure and ground state.", "r²SCAN can choose the wrong magnetic order, or give one to a crystal that really has none."], "caution": "The crystal's structure or ground state is in some doubt; see the notes after the results.", "structure": {"cell": {"a": 7.147, "b": 7.283, "c": 10.155}, "sites": [["Cu", "4e", 0, 0.25, 0.6331], ["Cr", "4c", 0.25, 0.25, 0.25], ["Sn", "4a", 0, 0, 0], ["S", "8h", 0, 0.0213, 0.25], ["S", "8i", 0.2487, 0.25, 0.4891]], "relaxed_in": "r²SCAN", "starting_structure": "a calculated one from the Materials Project"}, "values": {"mean_charges_e": {"Cu": 0.6, "Cr": 1.41, "Sn": 1.68, "S": -0.92}, "mean_basin_volumes_Å3": {"Cu": 14.3, "Cr": 9.8, "Sn": 14.3, "S": 23.4}}, "ground_state": {"method": "r²SCAN", "program": "our DFT code", "energy_above_hull_meV_per_atom": 0, "magnetic_order": "antiferromagnetic"}, "notes_on_the_results": {"notes": ["The remaining notes are on the crystal's structure and ground state.", "Without a U, the gap in r²SCAN of a compound with moments on an open d shell can be several times too narrow."]}, "run_times": {"this_property": ["Our DFT code, r²SCAN single point with Bader charges (28 atoms, 72 k-points, spin-polarised): 63 s on 16 vCPUs (AMD EPYC)."]}}